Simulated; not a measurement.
{"material": "amorphous Dy₀.₉Hf₀.₁O₁.₅₅ on GaP", "family": "amorphous insulators on silicon, germanium and other cubic channels", "design": {"channel": "GaP", "host": "Dy", "guest": "Hf", "share": 0.1, "nitrogen": 0}, "what": "one periodic stack of amorphous Dy₀.₉Hf₀.₁O₁.₅₅ and GaP(001), with two interfaces", "formula": "Dy40Ga48Hf4O80P40", "method": "A stack is periodic, with two abrupt interfaces on GaP(001), and has no native oxide, interlayer, hydrogen or fixed charge. Both of the channel's faces end in Ga. The insulator has just enough extra anions to take the electrons of the faces' cut bonds. The insulator was melted and quenched between the faces by the learned potential PET-MAD, with every mass set to 25 u, under restraints that keep the channel whole, its back bonds free of anions, the anions apart and the film unpolarised. Then r²SCAN relaxed it for up to about eight steps at one k-point, with the channel's inner planes held, and lined up the two sides by the potentials at their atoms. The insulator's edges are medians over 6 cells of the glass alone, which PET-MAD quenched and r²SCAN relaxed. They are from PBE0 with 1/ε∞ of exact exchange, in one snapshot of PET-MAD's zero-point and 300 K vibrations. The channel's edges are HSE06's at r²SCAN's lattice, with the valence edge raised as spin–orbit coupling raises r²SCAN's. The code is our DFT code, but for the channel's lattice and spin–orbit shift and the glass's ε∞, which are VASP's.", "check_against_measurements": {"summary": "This method failed its check, against internal photoemission from one group on 12 channels and photoemission from seven groups on silicon. Between channels, a change in the insulator's conduction edge over the channel's valence edge was 0.68 eV off (root mean square), where 0.5 was allowed and predicting no change gives 0.70. A change of insulator was 0.69 eV off for electrons, against 0.64, and 0.87 for holes, against 0.92. Without silica, both were about twice as far off as predicting no change. Against internal photoemission, the conduction edges of insulators other than silica lay 0.5 eV too low on silicon, on average, and 0.5 eV too high on germanium. Barriers for holes were 0.7 eV too high on average, and Al₂O₃'s and HfO₂'s on silicon 0.9 to 2.3 eV too high. Nine of the alloy channels weren't compared, SiGe among them. The channel's gap, which the barrier for electrons subtracts, is unchecked, as are the density, the permittivity and the bonds.", "properties": {}}, "known_limit": "Where our DFT code holds a lanthanide's 4f shell in the core, it uses pslibrary's PAW files with an added f projector. That projector was set by agreement with VASP, so a repeat in VASP isn't wholly independent.", "caveats": ["The potential feels no long-range field, and it sets where the ions near the interface end up, and so the interface's dipole. Melting eight pairs again in r²SCAN moved their mean barriers by up to 0.7 eV, and the standard errors leave that out.", "A stack has a gap if r²SCAN gives it over 0.3 eV at its one k-point. The others are averaged in, and the mean is unsound if they are the majority.", "The learned potential treated Dy as Y. DFT has Dy with its 4f shell in the core, so the edges leave out any 4f levels.", "By our own rule, a cell is partly crystallised if its cations' strongest Bragg peak is over half a perfect crystal's. Glassy ones have 0.15 to 0.4 of it, and some lie between.", "The hybrid's gaps of these glasses can miss those of real films by about 2 eV either way. Silica's is 9.9 eV against a measured 8.9 (Afanas'ev and Stesmans, 2000)."], "this_stack": {"electron_barrier_ev": 1.322, "hole_barrier_ev": 1.971, "r2scan_gap_at_one_k_point_ev": 1.609}, "mean_of_all_stacks": {"electron_barrier_ev": 1.141, "hole_barrier_ev": 2.152, "percent_with_a_gap": 100.0}, "partly_crystallised": false, "strongest_bragg_peak_of_the_cations": 0.424, "mean_atom_of_the_channel_faces": {"bonds_to_insulator_anions": 2.0, "bonds_to_insulator_cations": 0.0, "bonds_along_the_face": 0.0, "share_with_under_four_bonds": 0.062}, "largest_force_left_ev_angstrom": 0.074, "quench_ps": 13.8, "structure_from_learned_potential": {"lattice_angstrom": [[10.9, 0.0, 0.0], [0.0, 10.9, 0.0], [0.0, 0.0, 30.784]], "sites_fractional": [["Ga", 0.0285, 0.0081, 0.4461], ["Ga", 0.2412, 0.2403, 0.4537], ["Ga", 0.0031, 0.5078, 0.4415], ["Ga", 0.2318, 0.7032, 0.4677], ["Ga", 0.5092, 0.0075, 0.4405], ["Ga", 0.7084, 0.2246, 0.4487], ["Ga", 0.5085, 0.5043, 0.4331], ["Ga", 0.7394, 0.7213, 0.4401], ["P", 0.1245, 0.3659, 0.403], ["P", 0.3726, 0.1317, 0.4015], ["P", 0.1353, 0.8639, 0.4048], ["P", 0.3589, 0.6273, 0.4028], ["P", 0.6312, 0.3669, 0.396], ["P", 0.8766, 0.1284, 0.4053], ["P", 0.6312, 0.8733, 0.3996], ["P", 0.8799, 0.6245, 0.3955], ["Ga", 0.9965, 0.2489, 0.3563], ["Ga", 0.2482, 0.9976, 0.3573], ["Ga", 0.0062, 0.7581, 0.355], ["Ga", 0.2467, 0.4968, 0.3563], ["Ga", 0.4969, 0.2481, 0.3537], ["Ga", 0.7562, 0.0022, 0.3562], ["Ga", 0.495, 0.7492, 0.3565], ["Ga", 0.7529, 0.4981, 0.3526], ["P", 0.125, 0.125, 0.3098], ["P", 0.375, 0.375, 0.3098], ["P", 0.125, 0.625, 0.3098], ["P", 0.375, 0.875, 0.3098], ["P", 0.625, 0.125, 0.3098], ["P", 0.875, 0.375, 0.3098], ["P", 0.625, 0.625, 0.3098], ["P", 0.875, 0.875, 0.3098], ["Ga", 0.0, 0.0, 0.2656], ["Ga", 0.25, 0.25, 0.2656], ["Ga", 0.0, 0.5, 0.2656], ["Ga", 0.25, 0.75, 0.2656], ["Ga", 0.5, 0.0, 0.2656], ["Ga", 0.75, 0.25, 0.2656], ["Ga", 0.5, 0.5, 0.2656], ["Ga", 0.75, 0.75, 0.2656], ["P", 0.125, 0.375, 0.2213], ["P", 0.375, 0.125, 0.2213], ["P", 0.125, 0.875, 0.2213], ["P", 0.375, 0.625, 0.2213], ["P", 0.625, 0.375, 0.2213], ["P", 0.875, 0.125, 0.2213], ["P", 0.625, 0.875, 0.2213], ["P", 0.875, 0.625, 0.2213], ["Ga", 0.0, 0.25, 0.177], ["Ga", 0.25, 0.0, 0.177], ["Ga", 0.0, 0.75, 0.177], ["Ga", 0.25, 0.5, 0.177], ["Ga", 0.5, 0.25, 0.177], ["Ga", 0.75, 0.0, 0.177], ["Ga", 0.5, 0.75, 0.177], ["Ga", 0.75, 0.5, 0.177], ["P", 0.125, 0.125, 0.1328], ["P", 0.375, 0.375, 0.1328], ["P", 0.125, 0.625, 0.1328], ["P", 0.375, 0.875, 0.1328], ["P", 0.625, 0.125, 0.1328], ["P", 0.875, 0.375, 0.1328], ["P", 0.625, 0.625, 0.1328], ["P", 0.875, 0.875, 0.1328], ["Ga", 0.0006, 0.9981, 0.0907], ["Ga", 0.2516, 0.2512, 0.0894], ["Ga", 0.002, 0.4985, 0.0873], ["Ga", 0.2558, 0.7439, 0.088], ["Ga", 0.504, 0.9964, 0.0881], ["Ga", 0.7507, 0.2514, 0.0899], ["Ga", 0.4961, 0.5068, 0.0894], ["Ga", 0.7493, 0.7532, 0.0853], ["P", 0.1292, 0.3716, 0.0437], ["P", 0.3899, 0.1331, 0.0445], ["P", 0.1309, 0.8749, 0.0449], ["P", 0.3727, 0.6199, 0.0409], ["P", 0.6326, 0.389, 0.0483], ["P", 0.877, 0.1238, 0.0477], ["P", 0.6208, 0.8806, 0.0389], ["P", 0.887, 0.6293, 0.0408], ["Ga", 0.0193, 0.2259, 0.0046], ["Ga", 0.229, 0.0368, 0.0124], ["Ga", 0.9961, 0.7761, 0.9972], ["Ga", 0.2642, 0.4718, 0.9951], ["Ga", 0.4997, 0.2865, 0.0038], ["Ga", 0.7703, 0.9987, 0.9994], ["Ga", 0.503, 0.7386, 0.9957], ["Ga", 0.7367, 0.5237, 0.0012], ["Dy", 0.0326, 0.494, 0.5408], ["Dy", 0.0601, 0.68, 0.8053], ["O", 0.2068, 0.0395, 0.7681], ["O", 0.3494, 0.6447, 0.5115], ["Dy", 0.4591, 0.2161, 0.6749], ["Dy", 0.8962, 0.3205, 0.8156], ["O", 0.2748, 0.3277, 0.5042], ["O", 0.5779, 0.6898, 0.8484], ["O", 0.7057, 0.7884, 0.7501], ["O", 0.5644, 0.578, 0.5482], ["Dy", 0.4475, 0.2656, 0.9016], ["O", 0.0156, 0.6811, 0.5737], ["O", 0.8641, 0.8689, 0.9805], ["O", 0.0469, 0.933, 0.7021], ["O", 0.9498, 0.2718, 0.9536], ["O", 0.7317, 0.3919, 0.7777], ["Hf", 0.2859, 0.9719, 0.5173], ["O", 0.8199, 0.1168, 0.7951], ["O", 0.521, 0.4041, 0.6831], ["Dy", 0.1751, 0.411, 0.8381], ["O", 0.2735, 0.8128, 0.6429], ["O", 0.1271, 0.606, 0.8672], ["O", 0.7843, 0.7098, 0.4983], ["O", 0.0176, 0.475, 0.6397], ["Dy", 0.8923, 0.3063, 0.6218], ["Hf", 0.3905, 0.4686, 0.53], ["O", 0.8761, 0.8257, 0.6399], ["Dy", 0.8844, 0.6272, 0.6292], ["Dy", 0.8873, 0.8962, 0.9085], ["Dy", 0.4022, 0.7093, 0.7945], ["Dy", 0.3805, 0.9834, 0.6168], ["O", 0.074, 0.2209, 0.8277], ["O", 0.9738, 0.2444, 0.7436], ["Dy", 0.5835, 0.9257, 0.7234], ["O", 0.9932, 0.3884, 0.8784], ["Dy", 0.358, 0.4553, 0.7355], ["O", 0.4248, 0.7999, 0.7273], ["Dy", 0.3978, 0.1144, 0.7805], ["O", 0.5658, 0.129, 0.7333], ["O", 0.526, 0.9502, 0.8035], ["O", 0.5344, 0.8782, 0.6527], ["O", 0.3305, 0.7923, 0.8578], ["O", 0.3451, 0.2565, 0.7368], ["Dy", 0.5447, 0.7673, 0.5225], ["Dy", 0.0388, 0.9804, 0.6302], ["O", 0.3144, 0.5974, 0.6915], ["O", 0.1692, 0.4003, 0.7086], ["O", 0.497, 0.2393, 0.8256], ["O", 0.7374, 0.2803, 0.5056], ["Dy", 0.715, 0.9791, 0.6187], ["O", 0.6849, 0.8715, 0.5596], ["O", 0.4281, 0.7807, 0.9441], ["O", 0.6264, 0.6335, 0.9758], ["O", 0.4264, 0.9099, 0.4802], ["O", 0.7638, 0.2482, 0.8714], ["Dy", 0.8887, 0.8341, 0.5386], ["Dy", 0.8895, 0.1532, 0.5316], ["O", 0.9353, 0.8341, 0.7946], ["Dy", 0.6565, 0.5923, 0.9058], ["O", 0.7877, 0.4865, 0.5866], ["O", 0.4725, 0.3541, 0.5741], ["O", 0.7638, 0.0037, 0.694], ["Dy", 0.8748, 0.8308, 0.7124], ["Dy", 0.7785, 0.186, 0.7273], ["Hf", 0.7702, 0.2605, 0.9336], ["O", 0.5096, 0.4132, 0.4849], ["O", 0.1872, 0.0208, 0.5804], ["Dy", 0.6554, 0.0966, 0.838], ["O", 0.7843, 0.0746, 0.9459], ["Dy", 0.5703, 0.1923, 0.5483], ["O", 0.5282, 0.5606, 0.761], ["Dy", 0.2216, 0.2319, 0.5699], ["Dy", 0.5804, 0.4922, 0.6123], ["O", 0.3144, 0.0511, 0.6831], ["Dy", 0.984, 0.5486, 0.9168], ["Dy", 0.714, 0.4943, 0.5083], ["O", 0.7886, 0.4616, 0.947], ["O", 0.3413, 0.4928, 0.8079], ["Dy", 0.021, 0.0419, 0.8008], ["O", 0.6136, 0.6333, 0.6611], ["O", 0.5419, 0.1109, 0.6192], ["O", 0.0485, 0.7616, 0.94], ["O", 0.3925, 0.6014, 0.6108], ["O", 0.0159, 0.012, 0.8751], ["O", 0.562, 0.4332, 0.8853], ["O", 0.9065, 0.4568, 0.4874], ["Dy", 0.2264, 0.4721, 0.6424], ["O", 0.7557, 0.1865, 0.5865], ["O", 0.904, 0.0022, 0.5801], ["Dy", 0.1609, 0.1921, 0.7054], ["O", 0.382, 0.1101, 0.5472], ["O", 0.3855, 0.8541, 0.5613], ["O", 0.9283, 0.9815, 0.4929], ["O", 0.2778, 0.2761, 0.6375], ["O", 0.6082, 0.6234, 0.459], ["O", 0.0174, 0.4869, 0.7896], ["Dy", 0.7412, 0.7803, 0.8182], ["Dy", 0.2329, 0.8805, 0.7179], ["O", 0.1779, 0.8211, 0.5112], ["O", 0.0185, 0.2872, 0.5607], ["O", 0.2534, 0.2873, 0.8881], ["O", 0.4995, 0.0736, 0.8911], ["O", 0.1329, 0.1201, 0.9756], ["O", 0.1772, 0.549, 0.9533], ["O", 0.8752, 0.6184, 0.7042], ["O", 0.7998, 0.3577, 0.685], ["O", 0.0197, 0.1689, 0.6512], ["O", 0.6028, 0.1104, 0.4749], ["Dy", 0.0801, 0.1951, 0.9001], ["O", 0.2123, 0.74, 0.7712], ["Dy", 0.5555, 0.4285, 0.8152], ["Dy", 0.2425, 0.7154, 0.5727], ["Dy", 0.6779, 0.5187, 0.7166], ["O", 0.1112, 0.5879, 0.4795], ["O", 0.2192, 0.4808, 0.5685], ["Hf", 0.4366, 0.7134, 0.6631], ["Dy", 0.98, 0.4414, 0.7179], ["Dy", 0.4954, 0.8807, 0.8804], ["O", 0.7169, 0.9178, 0.8688], ["Dy", 0.2395, 0.7136, 0.9139], ["O", 0.5989, 0.2497, 0.9574], ["O", 0.8389, 0.677, 0.8826], ["O", 0.1657, 0.0955, 0.4794], ["O", 0.3793, 0.3644, 0.9729]]}, "structure_after_r2scan": {"lattice_angstrom": [[10.9, 0.0, 0.0], [0.0, 10.9, 0.0], [0.0, 0.0, 30.784]], "sites_fractional": [["Ga", 0.0241, 0.0079, 0.4465], ["Ga", 0.2386, 0.2388, 0.4528], ["Ga", 0.999, 0.5069, 0.4411], ["Ga", 0.227, 0.7024, 0.467], ["Ga", 0.5053, 0.0058, 0.44], ["Ga", 0.7042, 0.2248, 0.4483], ["Ga", 0.5057, 0.5035, 0.4326], ["Ga", 0.7364, 0.7209, 0.4406], ["P", 0.1218, 0.3656, 0.4024], ["P", 0.3704, 0.1313, 0.4007], ["P", 0.1316, 0.864, 0.4046], ["P", 0.3567, 0.6262, 0.4023], ["P", 0.6297, 0.367, 0.3954], ["P", 0.8741, 0.1284, 0.405], ["P", 0.6292, 0.8725, 0.3993], ["P", 0.8778, 0.6258, 0.3952], ["Ga", 0.9952, 0.2478, 0.3563], ["Ga", 0.2464, 0.9964, 0.3574], ["Ga", 0.0054, 0.7574, 0.355], ["Ga", 0.2452, 0.4956, 0.3563], ["Ga", 0.4961, 0.2473, 0.3537], ["Ga", 0.7551, 0.0013, 0.3565], ["Ga", 0.4937, 0.7475, 0.3568], ["Ga", 0.7525, 0.498, 0.3529], ["P", 0.125, 0.125, 0.3098], ["P", 0.375, 0.375, 0.3098], ["P", 0.125, 0.625, 0.3098], ["P", 0.375, 0.875, 0.3098], ["P", 0.625, 0.125, 0.3098], ["P", 0.875, 0.375, 0.3098], ["P", 0.625, 0.625, 0.3098], ["P", 0.875, 0.875, 0.3098], ["Ga", 0.0, 0.0, 0.2656], ["Ga", 0.25, 0.25, 0.2656], ["Ga", 0.0, 0.5, 0.2656], ["Ga", 0.25, 0.75, 0.2656], ["Ga", 0.5, 0.0, 0.2656], ["Ga", 0.75, 0.25, 0.2656], ["Ga", 0.5, 0.5, 0.2656], ["Ga", 0.75, 0.75, 0.2656], ["P", 0.125, 0.375, 0.2213], ["P", 0.375, 0.125, 0.2213], ["P", 0.125, 0.875, 0.2213], ["P", 0.375, 0.625, 0.2213], ["P", 0.625, 0.375, 0.2213], ["P", 0.875, 0.125, 0.2213], ["P", 0.625, 0.875, 0.2213], ["P", 0.875, 0.625, 0.2213], ["Ga", 0.0, 0.25, 0.177], ["Ga", 0.25, 0.0, 0.177], ["Ga", 0.0, 0.75, 0.177], ["Ga", 0.25, 0.5, 0.177], ["Ga", 0.5, 0.25, 0.177], ["Ga", 0.75, 0.0, 0.177], ["Ga", 0.5, 0.75, 0.177], ["Ga", 0.75, 0.5, 0.177], ["P", 0.125, 0.125, 0.1328], ["P", 0.375, 0.375, 0.1328], ["P", 0.125, 0.625, 0.1328], ["P", 0.375, 0.875, 0.1328], ["P", 0.625, 0.125, 0.1328], ["P", 0.875, 0.375, 0.1328], ["P", 0.625, 0.625, 0.1328], ["P", 0.875, 0.875, 0.1328], ["Ga", 0.9997, 0.9988, 0.0898], ["Ga", 0.2507, 0.2512, 0.0889], ["Ga", 0.0014, 0.4988, 0.0869], ["Ga", 0.2541, 0.745, 0.0873], ["Ga", 0.5026, 0.9971, 0.0875], ["Ga", 0.7505, 0.2512, 0.0893], ["Ga", 0.4961, 0.5063, 0.0886], ["Ga", 0.7485, 0.7535, 0.0848], ["P", 0.1274, 0.3706, 0.0426], ["P", 0.387, 0.1336, 0.0432], ["P", 0.1281, 0.8753, 0.0429], ["P", 0.3697, 0.6184, 0.0396], ["P", 0.6314, 0.3873, 0.0465], ["P", 0.8752, 0.123, 0.0458], ["P", 0.6186, 0.88, 0.0376], ["P", 0.8851, 0.6287, 0.0396], ["Ga", 0.0178, 0.2253, 0.0023], ["Ga", 0.2264, 0.0378, 0.0097], ["Ga", 0.9914, 0.7758, 0.9949], ["Ga", 0.2607, 0.4702, 0.9929], ["Ga", 0.4958, 0.2861, 0.0017], ["Ga", 0.7675, 0.9978, 0.9971], ["Ga", 0.4998, 0.7372, 0.9941], ["Ga", 0.7341, 0.524, 0.9994], ["Dy", 0.0245, 0.4947, 0.5409], ["Dy", 0.0509, 0.6785, 0.8045], ["O", 0.1983, 0.0404, 0.7656], ["O", 0.3454, 0.6445, 0.5096], ["Dy", 0.4496, 0.2141, 0.6737], ["Dy", 0.889, 0.3192, 0.8143], ["O", 0.2689, 0.3268, 0.5031], ["O", 0.5697, 0.6887, 0.8461], ["O", 0.6974, 0.7842, 0.7487], ["O", 0.557, 0.5782, 0.5475], ["Dy", 0.4415, 0.2656, 0.9002], ["O", 0.0081, 0.6818, 0.573], ["O", 0.8587, 0.8666, 0.9775], ["O", 0.0388, 0.9305, 0.7001], ["O", 0.9459, 0.2746, 0.9519], ["O", 0.7224, 0.3878, 0.7755], ["Hf", 0.2808, 0.9699, 0.5165], ["O", 0.8126, 0.117, 0.7939], ["O", 0.5133, 0.4027, 0.6819], ["Dy", 0.1676, 0.4099, 0.8364], ["O", 0.2678, 0.8098, 0.641], ["O", 0.1219, 0.6031, 0.8653], ["O", 0.7778, 0.7103, 0.4987], ["O", 0.0108, 0.474, 0.6369], ["Dy", 0.8865, 0.3051, 0.6213], ["Hf", 0.3853, 0.4691, 0.5294], ["O", 0.8652, 0.8256, 0.638], ["Dy", 0.876, 0.626, 0.6281], ["Dy", 0.8803, 0.8966, 0.9065], ["Dy", 0.3926, 0.7041, 0.7931], ["Dy", 0.3743, 0.9811, 0.6159], ["O", 0.0673, 0.2204, 0.8253], ["O", 0.9633, 0.2445, 0.742], ["Dy", 0.5751, 0.9239, 0.7237], ["O", 0.9878, 0.387, 0.8761], ["Dy", 0.3517, 0.4518, 0.7339], ["O", 0.4158, 0.7981, 0.7263], ["Dy", 0.3914, 0.115, 0.7803], ["O", 0.5546, 0.1282, 0.7317], ["O", 0.5206, 0.9531, 0.8013], ["O", 0.5267, 0.8778, 0.6521], ["O", 0.3232, 0.7907, 0.856], ["O", 0.3363, 0.2532, 0.735], ["Dy", 0.5394, 0.7666, 0.5218], ["Dy", 0.0343, 0.9815, 0.6292], ["O", 0.3063, 0.5945, 0.69], ["O", 0.1609, 0.3966, 0.7066], ["O", 0.4913, 0.2403, 0.8242], ["O", 0.7315, 0.2806, 0.5048], ["Dy", 0.7079, 0.9808, 0.6187], ["O", 0.6782, 0.8743, 0.5588], ["O", 0.4265, 0.7747, 0.941], ["O", 0.624, 0.6339, 0.9741], ["O", 0.4206, 0.9076, 0.4784], ["O", 0.7567, 0.2504, 0.8701], ["Dy", 0.8802, 0.8348, 0.54], ["Dy", 0.8819, 0.1529, 0.5314], ["O", 0.9275, 0.8342, 0.7925], ["Dy", 0.6494, 0.5931, 0.9045], ["O", 0.7811, 0.4867, 0.5842], ["O", 0.4688, 0.353, 0.5724], ["O", 0.7551, 0.0037, 0.6937], ["Dy", 0.8661, 0.8302, 0.711], ["Dy", 0.7659, 0.1879, 0.7272], ["Hf", 0.7661, 0.2615, 0.9324], ["O", 0.5024, 0.413, 0.4836], ["O", 0.1818, 0.0197, 0.5784], ["Dy", 0.6486, 0.0963, 0.8381], ["O", 0.7834, 0.0738, 0.9429], ["Dy", 0.5639, 0.1909, 0.5481], ["O", 0.5201, 0.5586, 0.7591], ["Dy", 0.216, 0.2308, 0.5685], ["Dy", 0.573, 0.4909, 0.6117], ["O", 0.301, 0.0497, 0.6801], ["Dy", 0.9781, 0.5469, 0.9155], ["Dy", 0.709, 0.4934, 0.5089], ["O", 0.7834, 0.4626, 0.9443], ["O", 0.3337, 0.4928, 0.8055], ["Dy", 0.0117, 0.0399, 0.7998], ["O", 0.6062, 0.6327, 0.6598], ["O", 0.5343, 0.11, 0.6177], ["O", 0.0425, 0.7599, 0.937], ["O", 0.3875, 0.5997, 0.6096], ["O", 0.0071, 0.0129, 0.8726], ["O", 0.553, 0.4351, 0.884], ["O", 0.9006, 0.4565, 0.486], ["Dy", 0.2193, 0.4699, 0.6411], ["O", 0.7488, 0.1865, 0.5859], ["O", 0.8969, 0.0046, 0.5803], ["Dy", 0.1512, 0.1891, 0.706], ["O", 0.376, 0.1101, 0.5449], ["O", 0.3807, 0.8526, 0.5598], ["O", 0.9236, 0.9799, 0.4929], ["O", 0.2753, 0.2779, 0.6349], ["O", 0.6057, 0.6218, 0.4578], ["O", 0.0081, 0.4861, 0.7877], ["Dy", 0.7355, 0.7774, 0.8172], ["Dy", 0.2244, 0.8805, 0.7173], ["O", 0.1733, 0.8196, 0.5099], ["O", 0.012, 0.2866, 0.5589], ["O", 0.2478, 0.2855, 0.8849], ["O", 0.4915, 0.0725, 0.8888], ["O", 0.1309, 0.1208, 0.9722], ["O", 0.1723, 0.5441, 0.9502], ["O", 0.8686, 0.6179, 0.702], ["O", 0.7921, 0.3585, 0.6832], ["O", 0.0158, 0.1699, 0.6495], ["O", 0.599, 0.1099, 0.4734], ["Dy", 0.0738, 0.1957, 0.8981], ["O", 0.2023, 0.7371, 0.7697], ["Dy", 0.5487, 0.429, 0.8141], ["Dy", 0.2369, 0.7135, 0.5722], ["Dy", 0.6711, 0.5196, 0.7156], ["O", 0.1071, 0.5861, 0.4785], ["O", 0.213, 0.4831, 0.5667], ["Hf", 0.4291, 0.7122, 0.6628], ["Dy", 0.9724, 0.4395, 0.7169], ["Dy", 0.4886, 0.8778, 0.8785], ["O", 0.7085, 0.9162, 0.867], ["Dy", 0.2332, 0.7104, 0.9128], ["O", 0.5947, 0.2483, 0.955], ["O", 0.8329, 0.6734, 0.8787], ["O", 0.1631, 0.0924, 0.4767], ["O", 0.3761, 0.3635, 0.97]]}, "definitions": "The barrier for holes is the channel's valence edge less the insulator's, and that for electrons is the insulator's conduction edge less the channel's. By our own rule, the glass's valence edge passes over one filled level for every 20 anions, which in oxides usually puts it 0.2 to 0.7 eV under the highest, and with nitrogen can put it further. Its conduction edge passes over up to as many empty levels that are spread over fewer than ten atoms.", "run_times": ["r²SCAN and HSE06 on the channel's crystal in our DFT code (8 atoms): 15 s on 16 vCPUs (AMD EPYC).", "melt, quench and vibrations of the glass with PET-MAD, 6 runs (97 atoms): 1,335 to 1,439 s each on 4 vCPUs (AMD EPYC).", "r²SCAN relaxation of the glass in our DFT code, 6 runs (97 atoms): 155 to 1,156 s each on 16 vCPUs (AMD EPYC, Intel Xeon).", "levels of the glass in our DFT code, once with HSE06 and twice with dielectric-dependent PBE0, 6 runs (97 atoms): 269 to 826 s each on 16 vCPUs (AMD EPYC, Intel Xeon).", "melt and quench of the insulator on the channel with PET-MAD, 10 runs (212 atoms): 507 to 1,205 s each on 16 vCPUs (AMD EPYC, Intel Xeon).", "r²SCAN relaxation of the stack in our DFT code, 10 runs (212 atoms): 209 to 507 s each on 16 vCPUs (AMD EPYC, Intel Xeon)."]}